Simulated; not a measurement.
{"formula": "Y8InS4", "space_group": "I4/m", "property": "relaxed structure and formation energy", "method": {"name": "r²SCAN+rVV10", "program": "dft"}, "notes": ["A learned potential took the relaxation's first steps, and DFT finished it. No distortion of lower symmetry was looked for, except any that an order of spins or orbitals brings, so the crystal may be unstable against one.", "The hull is built from a list of measured and predicted phases of these elements, in the same method. Most of those were relaxed by a learned potential and then loosely by DFT, which in a few left the potential's cell as it was.", "In our tests the cohesive energies of 22 transition metals missed by 0.4 eV per atom on average, and a compound carries its elements' errors in proportion.", "The states at the Fermi level are averaged over about 0.1 eV.", "A label such as Y1 counts that element's sites, in the structure's order.", "The formation energy is relative to hcp Y (ferromagnetic in r²SCAN+rVV10, unlike the real metal; the moments lower that metal by about 40 meV per Y atom), fcc In and orthorhombic S₈.", "Our list of phases has no other structure of this formula, so none was compared."], "values": {"formation_energy_eV_per_atom": -1.48, "energy_above_hull_meV_per_atom": 80, "cohesive_energy_eV_per_atom": 5.3, "band_gap_eV": 0.0, "states_at_fermi_level_per_eV_per_atom": 0.46, "unenhanced_sommerfeld_coefficient_mJ_per_K2_per_mol_of_atoms": 1.08, "density_g_per_cm3": 4.83, "volume_Å3_per_atom": 25.23, "magnetic_order": "none", "dimensions_of_bonding": 3, "is_polar": false, "nearest_neighbours_Å": {"Y–S": 2.69, "Y–In": 3.32}, "neighbours": {"Y1": "3 S (1 at 2.69 and 2 at 2.70 Å) and 4 Y at 3.59 Å", "Y2": "3 S (2 at 2.73 and 1 at 2.83 Å) and 2 In at 3.32 Å [YS₃, with angles of 76 and 90°]", "In": "8 Y at 3.32 Å [cube]", "S": "6 Y at 2.69 to 2.83 Å [SY₆ octahedron, angles 83 to 104°]"}, "shortest_distances_of_other_pairs_Å": {"In–In": 3.86}, "lowest_mixture_of_other_formulas": [{"formula": "Y6InS4", "space_group": "Cmcm", "share_of_atoms": 0.846, "formation_energy_eV_per_atom": -1.844, "structure_is_from": "Alexandria"}, {"formula": "Y", "share_of_atoms": 0.154}], "energy_above_that_mixture_meV_per_atom": 80}, "structure": {"cell": {"a": 13.032, "c": 3.862}, "sites": [["Y", "8h", 0.0459, 0.3421, 0], ["Y", "8h", 0.3359, 0.3731, 0], ["In", "2a", 0, 0, 0], ["S", "8h", 0.158, 0.6912, 0]], "relaxed_in": "r²SCAN+rVV10", "before_relaxation": {"source": "a calculated one from the Alexandria database", "space_group": "I4/m", "cell": {"a": 13.118, "c": 3.865}, "sites": [["Y", "8h", 0.0454, 0.3415, 0], ["Y", "8h", 0.3352, 0.372, 0], ["In", "2a", 0, 0, 0], ["S", "8h", 0.1579, 0.6902, 0]]}}, "notes_on_the_results": {"notes": ["Through its 3 S, Y1 shares an edge with 1 Y, and corners with 13 Y (Y–S–Y 83 to 171°). Through its 3 S, Y2 shares edges with 3 Y, and corners with 9 Y (Y–S–Y 85 to 171°). That count leaves out In.", "No lower state came from starting with parallel or opposed spins."], "on_the_method": {"known_error": "On compounds with a large volume per atom in our tests, it missed measured formation enthalpies by 0.06 eV per atom and volumes by 1.7% on average. Its competing phases and elements may have used any of our builds. Put on one zero, their energies agreed within 0.13 meV per atom in nine of ten, but about one magnetic run in fifty ended in another state."}}, "run_times": {"relaxation_and_ground_state": ["The learned potential PET-MAD, first guess at the structure, which DFT may not use (13 atoms): 18 s on 4 vCPUs (AMD EPYC).", "r²SCAN+rVV10 single point, 2 runs (13 atoms): 8 s (96 k-points, light settings) and 31 s (48 k-points, spin-polarised) on 4 vCPUs (AMD EPYC).", "r²SCAN+rVV10 single point, 9 runs: from 7 s (13 atoms, 324 k-points) to 58 s (26 atoms, 48 k-points, spin-polarised, light settings) on 16 vCPUs (AMD EPYC), summing to 3.6 min.", "r²SCAN+rVV10 relaxation (13 atoms, 135 k-points, 5 steps): 9 s on 16 vCPUs (AMD EPYC).", "r²SCAN+rVV10 single point with band energies (13 atoms, 135 k-points, bands at 114 k-points): 15 s on 16 vCPUs (AMD EPYC).", "Together these used 68 vCPU-minutes."]}}